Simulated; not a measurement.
{"molecule": "Ti(OEt)4", "what": "How tetraethoxotitanium ionises, takes up an electron and breaks into ions, in the gas", "formula": "C8H20O4Ti", "ligands": {"OEt": "ethoxo"}, "about": "Each species is calculated as one molecule in vacuum, in its lowest form found. Molecules are chosen to fill series, and some have never been made.", "series": ["The ions of M(OEt)4, in the gas", "The ions of TiX4, in the gas", "The ions of TiCl₄₋ₙ(OEt)ₙ, in the gas", "The ions of Ti(OEt)ₙ, in the gas", "Ions by the loss of OEt from M(OEt)4, in the gas", "Ions by the loss of X from TiX4, in the gas", "Ions by the loss of OEt from Ti(OEt)ₙ, in the gas"], "method": {"program": "PySCF 2.15.1, with density fitting. Our own code converges most of its orbitals, by direct minimisation, moves the atoms, and does some of its sums in a faster order.", "structures": "Relaxed in ωB97X-D3(BJ) and def2-TZVP (def2-SVP on C and H past 12 atoms), with core potentials beyond Kr, and with diffuse s and p functions for an anion. Differences of its forces gave the harmonic vibrations. Hirshfeld's charges and spins rest on spherical, spin-restricted Hartree–Fock atoms in their ground configurations, with fractional fillings.", "search": "A neutral's shapes, conformers and spins were searched with the learned potential OrbMol-v2, and then with DFT. Each ion was relaxed in its likely spins, first in def2-SVP, from the neutral's structure, from forms that the potential proposed and, with up to 8 atoms, from stretched and bent ones. It's the lowest form that any start reached, even if its bonds changed. Other isomers weren't searched for, and may lie lower.", "energies": "Differences of single points on those structures, with all electrons and scalar relativity (X2C), in x2c-TZVPPall with diffuse s, p and d functions (on H, x2c-TZVPall with a diffuse s). Each electronic state is the lowest found in ωB97X-D3(BJ), and the other methods start from it. Open shells are unrestricted, and so is a singlet where that was found to lower it. The main method is ωB97M-V, whose VV10 term is added after convergence, and B2GP-PLYP is a double hybrid. Each species has the spin that is lowest in ωB97M-V, unless all three other functionals put another lower. PBE0, and r²SCAN more so, tend to spread a hole or an extra electron too widely, which makes such ions too stable. An anion counts only if it holds its electron, in ωB97M-V and at its own structure, since the energy of one that doesn't depends on the basis.", "shared_terms": "Every method's value includes the same spin–orbit shift, from two-component X2C with Boettger's screening, in a split-valence basis, with 30% exact and 70% non-collinear Slater exchange, whose spin part is scaled where a transition metal's spin would otherwise change. In tests that scaling itself lowered a state by up to 0.14 eV (2% of an ionisation energy), and which states had it isn't recorded. The shift can also miss much of a degenerate level's lowering, which matters most in small radicals of heavy metals. Adiabatic values and thresholds are for 0 K, with the same unscaled zero-point energies. Vertical ones have none. An affinity is positive where the anion lies below the neutral.", "neutrals_whose_search_was_refined_in_PBE0-D3(BJ)_in_dft": ["Ti(OEt)4", "Ti(OEt)3", "OEt"]}, "checks_against_measurements": ["On 24 measured vertical ionisation energies of transition metals' compounds (d⁰ and d¹⁰ halides and oxides, metallocenes and two carbonyls), ωB97M-V is off by a mean of 0.22 eV (2.3%), which passes the limit of 5% that was set beforehand, as do its trends. It had no case like this one, so this counts as unchecked.", "On 23 measured adiabatic ionisation energies of transition metals' compounds (small oxides, carbonyls, Cp compounds and three monofluorides), ωB97M-V is off by a mean of 0.22 eV (2.9%), which passes the limit of 5% that was set beforehand, as do its trends. It had no case like this one, so this counts as unchecked.", "On 36 measured adiabatic electron affinities of transition metals' compounds (mostly oxides and carbonyls, with only two halides), ωB97M-V is off by a mean of 0.20 eV (9.8%), which passes the limit of 12% that was set beforehand, as do its trends. It had no case like this one, so this counts as unchecked.", "On 14 measured vertical detachment energies (two thirds of them of metal halides' closed-shell anions), ωB97M-V is off by a mean of 0.13 eV (2.7%), but that is too few to judge. It gave no value for 1 more. Its mean signed error is -2.0%, and its largest is 0.22 eV. Its differences between related molecules are 17% off, and 5 of the 5 that are clearly not zero have the right sign. The other methods' mean errors are PBE0-D3(BJ) 11.1% on 14, r²SCAN-D4 15.0% on 14, B2GP-PLYP-D3(BJ) 5.4% on 14, CCSD(T) 1.2% on 14.", "On 16 measured thresholds of dissociative ionisation (of halomethanes, three hydrides and three carbonyls), ωB97M-V is off by a mean of 0.25 eV (2.1%), which passes the limit of 3% that was set beforehand, as do its trends. It had no case like this one, so this counts as unchecked.", "Vertical affinities and the other thresholds have no check of their own."], "check_of_the_search": "120 of these molecules, of up to 25 atoms, were drawn at random and calculated again from other starts, with twice the search. Of 63 main-group ones, 59 kept their ionisation energies and adiabatic affinity within 0.05 eV (about 0.5% of an ionisation energy), and in 1 a value changed by over 0.2 eV or only one search found the ion. Of 57 with a transition metal, 54 kept their ionisation energies and adiabatic affinity within 0.05 eV (about 0.5% of an ionisation energy), and in none a value changed by over 0.2 eV or only one search found the ion.", "check_in_a_second_code": "Psi4 1.11 repeated ωB97M-V's single points for 56 small molecules drawn at random, from its own first guess and with no search for the electronic state. Of 99 adiabatic ionisation energies and affinities, 88 agree within 0.02 eV (about 0.2% of an ionisation energy, or 1% of an affinity), and 9 differ by over 0.1 eV. In 8 of those Psi4's total energies are the higher, as they would be if it stopped in a higher state. The median difference is 0.3 meV. ", "doubts": ["For 53 smaller compounds of Ti(IV), ωB97M-V's adiabatic affinities were a median 0.24 eV (14%) above CCSD(T)'s, its covalent bond energies 0.31 eV (8%) below, and its thresholds of attachment 0.37 eV (15%) below. The double hybrid's medians were within about 0.1 eV.", "Some of these results are doubtful; see the notes after them."], "ionisation": {"vertical_ionisation_energy": {"eV": {"ωB97M-V": 9.52, "PBE0-D3(BJ)": 8.97, "r²SCAN-D4": 8.53, "B2GP-PLYP-D3(BJ)": 9.57}, "agreement": "They agree on its sign, and span 1.04 eV (11% of ωB97M-V's).", "of_which_eV": {"spin–orbit": 0.0}}, "adiabatic_ionisation_energy": {"eV": {"ωB97M-V": 8.59, "PBE0-D3(BJ)": 8.4, "r²SCAN-D4": 8.27, "B2GP-PLYP-D3(BJ)": 8.59}, "agreement": "They agree on its sign, and span 0.32 eV (4% of ωB97M-V's).", "of_which_eV": {"zero-point": -0.07, "spin–orbit": 0.0}}, "the_ion's_relaxation_from_the_neutral's_structure_in_ωB97M-V_eV": -0.87, "the_orbital_that_is_emptied_in_ωB97M-V": {"percent_on": {"O 2p": 76, "H 1s": 11, "C 2p": 10}, "rms_radius_Å": 2.3, "without_that_electron_it_is_a": "doublet"}}, "attachment": {"adiabatic_electron_affinity": {"eV": {"ωB97M-V": 0.57, "PBE0-D3(BJ)": 0.36, "r²SCAN-D4": 0.08, "B2GP-PLYP-D3(BJ)": 0.21}, "agreement": "They agree on its sign, and span 0.49 eV (86% of ωB97M-V's).", "of_which_eV": {"zero-point": 0.11, "spin–orbit": 0.0}}, "anion's_vertical_detachment_energy": {"eV": {"ωB97M-V": 1.39, "PBE0-D3(BJ)": 1.17, "r²SCAN-D4": 0.74, "B2GP-PLYP-D3(BJ)": 0.98}, "agreement": "They agree on its sign, and span 0.65 eV (47% of ωB97M-V's).", "of_which_eV": {"spin–orbit": 0.0}}, "the_extra_electron's_orbital_in_the_relaxed_anion_in_ωB97M-V": {"percent_on": {"Ti 3d": 81, "O 2p": 8, "beyond the free atoms' filled and partly filled shells": 8}, "rms_radius_Å": 1.2, "without_that_electron_it_is_a": "singlet"}, "notes": ["At the neutral's structure, Ti(OEt)4⁻ isn't bound in these calculations, so no vertical affinity is given."]}, "breaking": {"a_threshold_is": "The least energy that an electron has to bring, for two parts at rest in their lowest forms. An ion can appear later than that, since no barrier or rate of breaking is calculated, and attachment happens only at the molecule's resonances, which aren't calculated either. A negative threshold means that the step gives out energy. To break a bond into neutrals or an ion pair, an electron usually has to excite the molecule first, which can take several eV more than the energy given. Only the breaks that are listed were calculated, and another, such as one within a ligand or the loss of H2 or HX, may need less.", "breaks": [{"parts": [{"species": "Ti(OEt)3", "name": "triethoxotitanium", "spins": {"Ti(OEt)3": "doublet", "Ti(OEt)3⁺": "singlet", "Ti(OEt)3⁻": "singlet"}, "in_ωB97M-V_eV": {"adiabatic ionisation energy": 6.59, "adiabatic electron affinity": 0.12}}, {"species": "OEt", "name": "ethoxyl radical", "spins": {"OEt": "doublet", "OEt⁺": "singlet", "OEt⁻": "singlet"}, "in_ωB97M-V_eV": {"adiabatic ionisation energy, to OEt⁺ (rearranged)": 6.28, "adiabatic electron affinity": 1.55}, "notes": ["OEt⁺ has 1 stretched or broken C–H bond (1.89 Å) and 1 new O–H contact at a bonding distance (0.98 Å).", "In the search's def2-SVP, the lowest form with the neutral's bonds is a triplet 3.9 eV higher, which may not be a minimum."]}], "thresholds": [{"bond dissociation energy at 0 K": "Ti(OEt)4 → Ti(OEt)3 + OEt", "eV": {"ωB97M-V": 3.85, "PBE0-D3(BJ)": 3.83, "r²SCAN-D4": 4.06, "B2GP-PLYP-D3(BJ)": 4.18}, "agreement": "They agree on its sign, and span 0.35 eV (9% of ωB97M-V's).", "of_which_eV": {"zero-point": -0.19, "spin–orbit": 0.0}}, {"dissociative ionisation": "e⁻ + Ti(OEt)4 → Ti(OEt)3⁺ + OEt + 2 e⁻", "eV": {"ωB97M-V": 10.44, "PBE0-D3(BJ)": 10.28, "r²SCAN-D4": 10.26, "B2GP-PLYP-D3(BJ)": 10.43}, "agreement": "They agree on its sign, and span 0.18 eV (2% of ωB97M-V's).", "of_which_eV": {"zero-point": -0.15, "spin–orbit": 0.0}, "dissociation_energy_of_Ti(OEt)4⁺_into_these_in_ωB97M-V_eV": 1.85}, {"dissociative ionisation": "e⁻ + Ti(OEt)4 → Ti(OEt)3 + OEt⁺ (rearranged) + 2 e⁻", "eV": {"ωB97M-V": 10.13, "PBE0-D3(BJ)": 10.24, "r²SCAN-D4": 10.5, "B2GP-PLYP-D3(BJ)": 10.47}, "agreement": "They agree on its sign, and span 0.37 eV (4% of ωB97M-V's).", "of_which_eV": {"zero-point": -0.08, "spin–orbit": 0.0}, "dissociation_energy_of_Ti(OEt)4⁺_into_these_in_ωB97M-V_eV": 1.54}, {"dissociative attachment": "e⁻ + Ti(OEt)4 → Ti(OEt)3⁻ + OEt", "eV": {"ωB97M-V": 3.73, "PBE0-D3(BJ)": 3.88, "r²SCAN-D4": 4.05, "B2GP-PLYP-D3(BJ)": 4.18}, "agreement": "They agree on its sign, and span 0.45 eV (12% of ωB97M-V's).", "of_which_eV": {"zero-point": -0.27, "spin–orbit": 0.0}, "dissociation_energy_of_Ti(OEt)4⁻_into_these_in_ωB97M-V_eV": 4.3}, {"dissociative attachment": "e⁻ + Ti(OEt)4 → Ti(OEt)3 + OEt⁻", "eV": {"ωB97M-V": 2.3, "PBE0-D3(BJ)": 2.37, "r²SCAN-D4": 2.56, "B2GP-PLYP-D3(BJ)": 2.58}, "agreement": "They agree on its sign, and span 0.28 eV (12% of ωB97M-V's).", "of_which_eV": {"zero-point": -0.19, "spin–orbit": 0.0}, "dissociation_energy_of_Ti(OEt)4⁻_into_these_in_ωB97M-V_eV": 2.87}, {"ion pair": "e⁻ + Ti(OEt)4 → Ti(OEt)3⁺ + OEt⁻ + e⁻", "eV": {"ωB97M-V": 8.89, "PBE0-D3(BJ)": 8.82, "r²SCAN-D4": 8.76, "B2GP-PLYP-D3(BJ)": 8.82}, "agreement": "They agree on its sign, and span 0.13 eV (1% of ωB97M-V's).", "of_which_eV": {"zero-point": -0.14, "spin–orbit": 0.0}}]}], "notes": ["In ωB97M-V the lowest dissociative ionisation here is e⁻ + Ti(OEt)4 → Ti(OEt)3 + OEt⁺ (rearranged) + 2 e⁻, at 10.13 eV. Another is lower in r²SCAN-D4 and B2GP-PLYP-D3(BJ).", "Of the thresholds given, the lowest whose ion keeps its own bonds is e⁻ + Ti(OEt)4 → Ti(OEt)3⁺ + OEt + 2 e⁻, at 10.44 eV.", "In ωB97M-V the lowest dissociative attachment here is e⁻ + Ti(OEt)4 → Ti(OEt)3 + OEt⁻, at 2.30 eV. It's the lowest in the other methods too."]}, "structures": [{"species": "Ti(OEt)4", "spin": "singlet", "in_ωB97X-D3(BJ)": {"parts": [{"part": "Ti", "count": 1, "Hirshfeld_charge_e": 0.62}, {"part": "OEt", "count": 2, "distances_Å": {"Ti–O": 1.804}, "Hirshfeld_charge_e": -0.16}, {"part": "OEt", "count": 2, "distances_Å": {"Ti–O": 1.792}, "Hirshfeld_charge_e": -0.15}], "angles_degrees": {"O–Ti–O": [108, 109, 111, 112]}, "zero_point_energy_eV": 7.708, "atoms_Å": "Ti 0.000 0.000 0.000; C -1.488 -3.166 -0.325; C -0.232 -2.738 -1.072; O 0.448 -1.702 -0.397; H -1.234 -3.510 0.690; H -1.994 -3.989 -0.854; H -2.195 -2.325 -0.237; H 0.462 -3.592 -1.176; H -0.493 -2.402 -2.093; C -0.073 -1.143 3.143; C -1.392 -0.651 2.564; O -1.222 -0.003 1.323; H 0.620 -0.302 3.304; H 0.410 -1.859 2.459; H -0.236 -1.644 4.110; H -2.088 -1.499 2.428; H -1.876 0.058 3.260; C 0.236 2.860 -2.139; C -0.527 1.606 -2.539; O -0.755 0.757 -1.438; H 1.217 2.599 -1.713; H 0.398 3.510 -3.014; H -0.329 3.430 -1.385; H -1.507 1.877 -2.970; H 0.029 1.051 -3.316; C 0.931 2.759 1.926; C 2.010 1.832 1.384; O 1.486 0.857 0.515; H 0.171 2.190 2.484; H 0.424 3.286 1.103; H 1.371 3.511 2.600; H 2.773 2.412 0.835; H 2.529 1.320 2.215"}}, {"species": "Ti(OEt)4⁺", "spin": "doublet", "⟨S²⟩_in_ωB97M-V": 0.76, "starts_relaxed": {"by the learned potential": 38, "by DFT": 3}, "in_ωB97X-D3(BJ)": {"parts": [{"part": "Ti", "count": 1, "Hirshfeld_charge_e": 0.67, "Hirshfeld_spin": 0.0}, {"part": "OEt", "count": 2, "distances_Å": {"Ti–O": 1.747}, "Hirshfeld_charge_e": -0.02, "Hirshfeld_spin": 0.03}, {"part": "OEt", "count": 1, "distances_Å": {"Ti–O": 1.737}, "Hirshfeld_charge_e": -0.02, "Hirshfeld_spin": 0.0}, {"part": "OEt", "count": 1, "distances_Å": {"Ti–O": 2.067}, "Hirshfeld_charge_e": 0.39, "Hirshfeld_spin": 0.95}], "angles_degrees": {"O–Ti–O": [105, 106, 109, 112]}, "zero_point_energy_eV": 7.641, "atoms_Å": "Ti 0.000 0.000 0.000; C 1.127 -3.331 -0.138; C 1.245 -2.446 -1.364; O 0.742 -1.133 -1.104; H 1.709 -2.918 0.701; H 1.519 -4.334 -0.362; H 0.077 -3.433 0.176; H 2.293 -2.334 -1.684; H 0.670 -2.852 -2.211; C 0.431 -0.448 3.492; C -0.721 -1.117 2.767; O -0.705 -0.796 1.374; H 0.372 0.648 3.399; H 1.399 -0.786 3.089; H 0.400 -0.705 4.562; H -0.669 -2.214 2.847; H -1.695 -0.790 3.163; C -0.037 1.854 -2.805; C -1.419 1.623 -2.241; O -1.510 0.904 -1.084; H 0.464 0.896 -3.015; H -0.107 2.421 -3.745; H 0.578 2.432 -2.098; H -2.010 2.557 -2.056; H -2.124 1.108 -2.946; C 3.455 0.833 0.082; C 2.417 1.798 0.623; O 1.099 1.273 0.465; H 3.294 0.639 -0.990; H 3.418 -0.126 0.623; H 4.464 1.256 0.208; H 2.565 1.994 1.697; H 2.450 2.764 0.094"}}, {"species": "Ti(OEt)4⁻", "spin": "doublet", "⟨S²⟩_in_ωB97M-V": 0.75, "starts_relaxed": {"by the learned potential": 38, "by DFT": 3}, "in_ωB97X-D3(BJ)": {"parts": [{"part": "Ti", "count": 1, "Hirshfeld_charge_e": 0.48, "Hirshfeld_spin": 0.89}, {"part": "OEt", "count": 1, "distances_Å": {"Ti–O": 1.93}, "Hirshfeld_charge_e": -0.39, "Hirshfeld_spin": 0.04}, {"part": "OEt", "count": 2, "distances_Å": {"Ti–O": 1.909}, "Hirshfeld_charge_e": -0.36, "Hirshfeld_spin": 0.02}, {"part": "OEt", "count": 1, "distances_Å": {"Ti–O": 1.936}, "Hirshfeld_charge_e": -0.37, "Hirshfeld_spin": 0.04}], "angles_degrees": {"O–Ti–O": [103, 104, 110, 112, 117]}, "zero_point_energy_eV": 7.601, "atoms_Å": "Ti 0.000 0.000 0.000; C 1.091 2.499 2.376; C 0.814 2.699 0.886; O -0.207 1.872 0.422; H 0.180 2.692 2.967; H 1.412 1.460 2.553; H 1.889 3.176 2.732; H 0.546 3.765 0.708; H 1.762 2.521 0.333; C 1.503 1.291 -2.595; C 0.586 0.119 -2.951; O -0.166 -0.334 -1.872; H 2.209 0.993 -1.802; H 2.082 1.629 -3.473; H 0.909 2.136 -2.212; H -0.089 0.430 -3.779; H 1.209 -0.708 -3.362; C 2.686 -2.197 -0.789; C 2.328 -1.676 0.605; O 1.809 -0.384 0.573; H 1.788 -2.218 -1.427; H 3.112 -3.216 -0.744; H 3.424 -1.530 -1.266; H 1.610 -2.387 1.073; H 3.241 -1.701 1.241; C -1.950 -0.002 3.162; C -0.985 -1.021 2.554; O -1.079 -1.054 1.163; H -1.738 0.997 2.752; H -2.991 -0.262 2.903; H -1.860 0.036 4.263; H 0.049 -0.775 2.882; H -1.208 -2.027 2.972"}}], "notes_on_the_results": {"doubts": ["OEt keeps 1 imaginary mode, of up to 64i cm⁻¹, which pushing the atoms that way didn't remove."]}, "run_times": ["ωB97X-D3(BJ) relaxations of a neutral species, with its vibrations, and its single points in four functionals and with spin–orbit coupling, and its ions at that structure, its Hartree–Fock orbitals and its dipole in small fields, in PySCF, 2 runs (25 to 33 atoms): 2,014 to 3,202 s each on 16 vCPUs (AMD EPYC).", "search over the ions' shapes, conformers and spins, with the learned potential OrbMol-v2, 3 runs (8 to 33 atoms): 68 to 503 s each on 4 vCPUs (AMD EPYC, Intel Xeon).", "ωB97X-D3(BJ) relaxations of a cation, with its vibrations, and its single points in four functionals and with spin–orbit coupling, in PySCF, 2 runs (25 to 33 atoms): 1,287 to 5,741 s each on 16 vCPUs (AMD EPYC).", "ωB97X-D3(BJ) relaxations of an anion, with its vibrations, and its single points in four functionals and with spin–orbit coupling, in PySCF, 2 runs (25 to 33 atoms): 3,215 to 8,543 s each on 16 vCPUs (AMD EPYC).", "ωB97X-D3(BJ) relaxations of a neutral species, with its vibrations, and its single points in four functionals and with spin–orbit coupling, and its ions at that structure, its Hartree–Fock orbitals and its dipole in small fields, in PySCF (8 atoms): 363 s on 4 vCPUs (AMD EPYC).", "ωB97X-D3(BJ) relaxations of a cation, with its vibrations, and its single points in four functionals and with spin–orbit coupling, in PySCF (8 atoms): 271 s on 4 vCPUs (AMD EPYC).", "ωB97X-D3(BJ) relaxations of an anion, with its vibrations, and its single points in four functionals and with spin–orbit coupling, in PySCF (8 atoms): 289 s on 4 vCPUs (AMD EPYC)."]}